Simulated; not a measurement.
{"formula": "La3Al2VO9", "space_group": "C2/m", "property": "band gap and magnetic moments under pressure", "method": {"name": "r²SCAN+U (U = 1 eV on V), from cells of slightly less and more volume with the shape and atoms relaxed, at 0 K", "program": "dft", "known_error": "In our tests of r²SCAN on nine mostly stiff crystals without moments, the gap's dE/d ln V was on average 1.0 eV from the measured one and its dE/dP 7 meV per GPa, though a soft crystal's error per GPa can be many times that, and those tests say nothing of a magnet's slopes."}, "notes": ["The remaining notes are on the crystal's structure and ground state.", "In our tests on oxides, the gap in r²SCAN with a U missed measured ones by 0.5 eV on average, and was about as often too wide as too narrow.", "r²SCAN+U can choose the wrong magnetic order, or give one to a crystal that really has none.", "With a U, an order of the d orbitals can distort a crystal far more than it really does."], "structure": {"cell": {"a": 9.41, "b": 5.389, "c": 6.648, "beta": 90.85}, "sites": [["La", "2a", 0, 0, 0], ["La", "4i", 0.3326, 0, 0.6675], ["Al", "4i", 0.3343, 0, 0.1617], ["V", "2c", 0, 0, 0.5], ["O", "2b", 0, 0.5, 0], ["O", "4e", 0.25, 0.25, 0], ["O", "4i", 0.1765, 0, 0.3308], ["O", "8j", 0.0805, 0.2552, 0.6753]], "relaxed_in": "r²SCAN+U (U = 1 eV on V)", "starting_structure": "a calculated one from the Alexandria database"}, "values": {"gap_slope_with_pressure_meV_per_GPa": -7.7, "gap_slope_with_log_volume_eV": 1.58, "least_direct_gap_slope_with_log_volume_eV": 1.53, "log_moment_slope_with_log_volume": 0.16, "hydrostatic_bulk_modulus_GPa": 204}, "ground_state": {"method": "r²SCAN+U", "program": "dft", "energy_above_hull_meV_per_atom": 24, "band_gap_eV": 1.26, "magnetic_order": "antiferromagnetic"}, "notes_on_the_results": {"notes": ["With 2% less and more volume (steps of 0.02 in ln V), and the shape and atoms relaxed, in the same magnetic order, the pressure changes by +4.26 and −3.90 GPa, which is a bulk modulus of 204 GPa. Each 1% of volume changes a by 0.34%, b by 0.33% and c by 0.33%, and the angles too.", "The r²SCAN+U gap changes by −31 meV when squeezed and by +32 meV when stretched, so dE/d ln V is 1.58 eV and dE/dP is −7.7 meV per GPa.", "The least direct gap changes by −30 meV when squeezed and by +31 meV when stretched, so its dE/d ln V is 1.53 eV and its dE/dP is −7.5 meV per GPa.", "The integral of the spin density's size, which is 0.14 μB per atom, changes by −0.33% when squeezed and by +0.33% when stretched, so d ln m/d ln V is 0.16.", "The remaining notes are on the crystal's structure and ground state.", "The crystal's relaxation began in space group P-3m1 with 15 atoms in the primitive cell, and didn't keep that symmetry."]}, "run_times": {"this_property": ["r²SCAN+U relaxation in a fixed cell, 7 runs (30 atoms, 135 k-points, spin-polarised): from 36 s (1 step) to 2.2 min (6 steps) on 16 vCPUs (AMD EPYC), summing to 11 min.", "r²SCAN+U single point with band energies, 3 runs (30 atoms, 135 k-points, bands at 41 k-points, spin-polarised): 33 to 60 s each on 16 vCPUs (AMD EPYC), summing to 2.1 min.", "Together these used 3.4 vCPU-hours."]}}